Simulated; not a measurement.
{"formula": "NbRh3", "space_group": "Pm-3m", "property": "the elastic constants, and the bulk, shear and Young's moduli", "method": {"name": "small strains, starting from the crystal as relaxed in PBE", "program": "our DFT code", "run_in": "PBE", "as_run": ["Our DFT code strained the relaxed crystal, in PBE."], "in_general": "The cell is strained slightly along each independent direction, its atoms are relaxed, and the elastic constants are read from the stresses, in the ground state's own method and magnetic order. The moduli are Hill's means for a dense polycrystal at 0 K. They say how a perfect crystal gives at first, and nothing of when it yields or breaks. Our DFT code, VASP or ABINIT gives the forces and stresses, and our own scripts fit the constants to them. Outside our DFT code they also relax the atoms, and they correct VASP's stress for its cutoff."}, "notes": ["Our DFT code strained the relaxed crystal, in PBE."], "values": {"bulk_modulus_in_GPa": 253, "shear_modulus_in_GPa": 149, "Young's_modulus_in_GPa": 374}, "structure": {"cell": {"a": 3.891}, "sites": [["Nb", "1a", 0, 0, 0], ["Rh", "3c", 0, 0.5, 0.5]], "relaxed_in": "PBE", "starting_structure": "a measured one from the Crystallography Open Database"}, "notes_on_the_results": {"notes": ["Elastic constants in GPa (atoms relaxed under strains of about 2%): C₁₁ = 401, C₁₂ = 179, C₄₄ = 182.", "A polycrystal, by Hill's mean: bulk modulus 253 GPa, shear modulus 149 GPa, Young's modulus 374 GPa, Poisson's ratio 0.25."]}, "run_times": {"this_calculation": ["Our DFT code, PBE relaxation in a fixed cell for the elastic constants, 2 runs (4 atoms, 19×19×19 k-mesh, 1 step): 6 to 10 s each on 16 vCPUs."]}}